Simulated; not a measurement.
{"formula": "YScPt2Sb2", "space_group": "Pm", "property": "relaxed structure and formation energy", "method": {"name": "r²SCAN", "program": "our DFT code", "known_error": "On compounds other than oxides and halides in our tests, it missed measured formation enthalpies by 0.06 eV per atom and volumes by 1.6% on average. Its competing phases and elements may have used any of our builds. Put on one zero, their energies agreed within 0.13 meV per atom in nine of ten, but about one magnetic run in fifty ended in another state."}, "notes": ["A learned potential took the relaxation's first steps, and DFT finished it. No distortion of lower symmetry was looked for, except any that an order of spins or orbitals brings, so the crystal may be unstable against one.", "The values with spin–orbit coupling rest on a further run, with no atom moved. All the others leave it out. In our tests on six compounds, our DFT code and VASP differed by 0.01 eV per atom on average in the coupling's effect on the formation energy.", "The hull is built from a list of measured and predicted phases of these elements, in the same method. Most of those were relaxed by a learned potential and then loosely by DFT, which in a few left the potential's cell as it was.", "In our tests the cohesive energies of 22 transition metals missed by 0.4 eV per atom on average, and a compound carries its elements' errors in proportion.", "A label such as Y1 counts that element's sites, in the structure's order.", "Our list of phases has no other structure of this formula, so none was compared.", "With spin–orbit coupling a gap in r²SCAN is usually too narrow, so it needn't be nearer the real one than the gap without."], "caution": "Some of these results are doubtful; see the notes after them.", "structure": {"cell": {"a": 9.158, "b": 4.574, "c": 13.724, "beta": 109.41}, "sites": [["Y", "1a", 0, 0, 0], ["Y", "1a", 0.2502, 0, 0.498], ["Y", "1a", 0.5024, 0, 0.9998], ["Y", "1b", 0.1242, 0.5, 0.7469], ["Sc", "1a", 0.7472, 0, 0.496], ["Sc", "1b", 0.3766, 0.5, 0.2498], ["Sc", "1b", 0.6262, 0.5, 0.7463], ["Sc", "1b", 0.8747, 0.5, 0.2502], ["Pt", "1a", 0.1875, 0, 0.8737], ["Pt", "1a", 0.4418, 0, 0.3701], ["Pt", "1a", 0.6859, 0, 0.8661], ["Pt", "1a", 0.9294, 0, 0.3708], ["Pt", "1b", 0.0665, 0.5, 0.133], ["Pt", "1b", 0.3244, 0.5, 0.6264], ["Pt", "1b", 0.5679, 0.5, 0.1322], ["Pt", "1b", 0.8036, 0.5, 0.6178], ["Sb", "1a", 0.1258, 0, 0.2512], ["Sb", "1a", 0.3793, 0, 0.7484], ["Sb", "1a", 0.6262, 0, 0.2504], ["Sb", "1a", 0.8694, 0, 0.7433], ["Sb", "1b", 0.2524, 0.5, 0.0032], ["Sb", "1b", 0.5019, 0.5, 0.495], ["Sb", "1b", 0.751, 0.5, 0.9988], ["Sb", "1b", 0.994, 0.5, 0.4956]], "relaxed_in": "r²SCAN", "before_relaxation": {"source": "a calculated one from the Open Quantum Materials Database", "space_group": "Pm", "cell": {"a": 9.19, "b": 4.589, "c": 13.772, "beta": 109.4}, "sites": [["Y", "1a", 0, 0, 0], ["Y", "1a", 0.2504, 0, 0.4978], ["Y", "1a", 0.5024, 0, 0.9999], ["Y", "1b", 0.124, 0.5, 0.7468], ["Sc", "1a", 0.7478, 0, 0.4963], ["Sc", "1b", 0.3771, 0.5, 0.25], ["Sc", "1b", 0.626, 0.5, 0.7466], ["Sc", "1b", 0.8752, 0.5, 0.2502], ["Pt", "1a", 0.1875, 0, 0.8737], ["Pt", "1a", 0.4425, 0, 0.3704], ["Pt", "1a", 0.6856, 0, 0.8664], ["Pt", "1a", 0.9299, 0, 0.3707], ["Pt", "1b", 0.0669, 0.5, 0.1328], ["Pt", "1b", 0.3241, 0.5, 0.6262], ["Pt", "1b", 0.5681, 0.5, 0.1321], ["Pt", "1b", 0.8037, 0.5, 0.6182], ["Sb", "1a", 0.1265, 0, 0.2512], ["Sb", "1a", 0.379, 0, 0.7483], ["Sb", "1a", 0.6267, 0, 0.2505], ["Sb", "1a", 0.8695, 0, 0.7436], ["Sb", "1b", 0.2526, 0.5, 0.0032], ["Sb", "1b", 0.5021, 0.5, 0.4951], ["Sb", "1b", 0.7511, 0.5, 0.9989], ["Sb", "1b", 0.9943, 0.5, 0.4957]]}}, "values": {"formation_energy_eV_per_atom": -1.322, "energy_above_hull_meV_per_atom": 10, "cohesive_energy_eV_per_atom": 5.42, "band_gap_eV": 0.68, "gap_is_direct": true, "least_direct_gap_eV": 0.68, "density_g_per_cm3": 9.4, "volume_Å3_per_atom": 22.59, "magnetic_order": "none", "formation_energy_with_spin_orbit_eV_per_atom": -1.303, "band_gap_with_spin_orbit_eV": 0.52, "least_direct_gap_with_spin_orbit_eV": 0.52, "dimensions_of_bonding": 3, "is_polar": true, "nearest_neighbours_Å": {"Sc–Pt": 2.71, "Pt–Sb": 2.72, "Y–Pt": 2.81}, "neighbours": {"Y1, Y2, Y3 and Y4": "4 Pt at 2.81 to 2.88 Å and 6 Sb at 3.19 to 3.32 Å", "Sc1, Sc2, Sc3 and Sc4": "4 Pt at 2.71 to 2.78 Å and 6 Sb at 3.17 to 3.27 Å", "Pt1": "4 Y (2 at 2.81, 1 at 2.82 and 1 at 2.83 Å) and 4 Sb (3 at 2.84 and 1 at 2.87 Å)", "Pt2, Pt4 and Pt8": "4 Sb at 2.72 to 2.81 Å, 3 Sc at 2.76 to 2.78 Å and 1 Y at 2.86 to 2.88 Å", "Pt3, Pt5 and Pt7": "4 Sb at 2.73 to 2.86 Å, 2 Sc at 2.74 to 2.76 Å and 2 Y at 2.85 to 2.87 Å", "Pt6": "1 Sc at 2.71 Å, 4 Sb (2 at 2.78, 1 at 2.80 and 1 at 2.96 Å) and 3 Y (2 at 2.83 and 1 at 2.85 Å)", "Sb1 and Sb6": "4 Pt at 2.72 to 2.81 Å, 2 Y at 3.19 to 3.26 Å and 4 Sc at 3.17 to 3.25 Å", "Sb2": "4 Pt (1 at 2.73, 2 at 2.78 and 1 at 2.84 Å), 2 Sc at 3.22 Å and 4 Y (1 at 3.24, 1 at 3.25 and 2 at 3.26 Å)", "Sb3": "4 Pt (2 at 2.72 and 2 at 2.75 Å), 5 Sc (1 at 3.18 and 4 at 3.23 Å) and 1 Y at 3.24 Å", "Sb4": "4 Pt (1 at 2.75, 2 at 2.80 and 1 at 2.87 Å), 3 Sc at 3.20 Å and 3 Y (2 at 3.26 and 1 at 3.32 Å)", "Sb5": "4 Pt at 2.84 Å, 1 Sc at 3.19 Å and 5 Y (2 at 3.24, 2 at 3.25 and 1 at 3.32 Å)", "Sb7": "4 Pt at 2.86 Å, 4 Y at 3.23 Å and 2 Sc at 3.25 and 3.27 Å", "Sb8": "4 Pt (1 at 2.79, 2 at 2.80 and 1 at 2.96 Å), 3 Sc (1 at 3.18 and 2 at 3.22 Å) and 3 Y (1 at 3.25 and 2 at 3.27 Å)"}, "lowest_mixture_of_other_formulas": [{"formula": "ScPtSb", "space_group": "F-43m", "share_of_atoms": 0.5, "formation_energy_eV_per_atom": -1.306, "structure_is_from": "the Materials Project"}, {"formula": "YPtSb", "space_group": "F-43m", "share_of_atoms": 0.5, "formation_energy_eV_per_atom": -1.358, "structure_is_from": "the Materials Project"}], "energy_above_that_mixture_meV_per_atom": 10}, "notes_on_the_results": {"notes": ["With a gap as narrow as this crystal's, r²SCAN can put the wrong valley lowest, as it does in Ge.", "The formation energy is relative to hcp Y (ferromagnetic in r²SCAN, unlike the real metal; the moments lower that metal by about 40 meV per Y atom), hcp Sc (ferromagnetic in r²SCAN, unlike the real metal; the moments lower that metal by about 40 meV per Sc atom), fcc Pt and rhombohedral Sb.", "No moments survive from a start with parallel spins.", "The band gap is direct, at Γ. The conduction bands are as low at the zone-boundary point k = (0, 0.5, 0.5), to within 0.01 eV. Here k is in the reciprocal axes of the conventional cell.", "Its band edges weren't searched for again with spin–orbit coupling, so its gap with that may be too wide.", "Without spin–orbit coupling, a narrow gap in r²SCAN of a compound of Sb, Te, Hg or Tl can be too wide as well as too narrow."]}, "run_times": {"relaxation_and_ground_state": ["The learned potential PET-MAD, first guess at the structure, which DFT may not use (24 atoms): 14 s on 4 vCPUs (AMD EPYC).", "Our DFT code, r²SCAN single point, 2 runs (24 atoms): 29 s (24 k-points) and 63 s (18 k-points, spin-polarised) on 4 vCPUs (AMD EPYC).", "Our DFT code, r²SCAN single point, 2 runs (24 atoms): 25 s (80 k-points) and 32 s (96 k-points) on 16 vCPUs (AMD EPYC).", "Our DFT code, r²SCAN relaxation (24 atoms, 48 k-points, 4 steps): 30 s on 16 vCPUs (AMD EPYC).", "Our DFT code, r²SCAN single point with band energies, 2 runs (24 atoms, 48 k-points): 31 s (bands at 27 k-points) and 60 s (bands at 100 k-points) on 16 vCPUs (AMD EPYC).", "Our DFT code, r²SCAN+SOC single point with band energies (24 atoms, 24 k-points, bands at 14 k-points): 73 s on 16 vCPUs (AMD EPYC).", "Together these used 74 vCPU-minutes."]}}